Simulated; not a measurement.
{"formula": "La2FeCoSi2", "space_group": "P-4m2", "property": "surface energy and work function", "of": {"face": "(0 0 1)", "termination": "La, with Si at 1.09 Å beneath it as cut"}, "method": {"name": "r²SCAN on a slab", "program": "dft", "known_error": "In our r²SCAN tests on four faces of Fe and Ni, work functions were 0.25 to 1.0 eV too low, and Fe's mean surface energy matched measurement; other magnets' are untested."}, "notes": ["The slab was started in the crystal's magnetic order, and no other was tried at the face.", "The surface stress is rough: in our test on one face of a metal, it went from 0.8 to 1.9 N/m with the mesh and the thickness.", "The moments are sizes, for each element's outermost atoms, however deep those lie. Each is within a sphere whose radius is about 0.4 of its atom's shortest bond, so a change in that bond at the face changes the value by that alone.", "The cut breaks 24.1 La–La (4.02 Å) bonds per nm², besides 12.0 La–Si (3.89 Å) contacts, for the two new faces together.", "The slab is bare and stoichiometric. A learned potential (PET-OMat) chose its cut and starting positions, from which r²SCAN relaxed it. A reconstruction may have been missed, and no other thickness was tried.", "The remaining notes are on the crystal's structure and ground state.", "r²SCAN puts the magnetic metals Cr, Fe and Co too low in energy beside many of their compounds, so one that has been made can seem unstable, most of all where that element is among its competing phases.", "r²SCAN can give a metal moments that are too large, or that the real one lacks, and can choose the wrong order."], "caution": "Some of these results are doubtful; see the notes after them.", "structure": {"cell": {"a": 4.076, "c": 7.288}, "sites": [["La", "2g", 0, 0.5, 0.3077], ["Fe", "1a", 0, 0, 0], ["Co", "1b", 0.5, 0.5, 0], ["Si", "2g", 0, 0.5, 0.8418]], "relaxed_in": "r²SCAN", "starting_structure": "a calculated one from the Open Quantum Materials Database", "slab": {"atoms": 12, "thickness_A": 14.6, "surface_cell": {"a": 4.08, "b": 4.08, "gamma": 90.0}}}, "values": {"surface_energy_J_per_m2": 0.38, "work_function_eV": 2.14, "tensile_surface_stress_averaged_over_directions_N_per_m": 0.8, "outer_atoms_move_out_from_slab_middle_A": {"La": -0.01}, "moment_within_spheres_of_topmost_atoms_μB": {"Fe": 1.21, "Co": 0.96}, "their_moment_within_spheres_in_the_crystal_μB": {"Fe": 1.26, "Co": 0.98}}, "ground_state": {"method": "r²SCAN", "program": "dft", "energy_above_hull_meV_per_atom": 59, "magnetic_order": "ferrimagnetic", "kind_of_order_is_decided_in_this_method": false}, "notes_on_the_results": {"notes": ["The atoms of so soft a crystal can stay where the learned potential left them, with forces under the limit, so the outer atoms' moves are unsure."]}, "run_times": {"this_property": ["The learned potential PET-OMat, first guess at the structure, which DFT may not use (6 atoms): 14 s on 4 vCPUs (AMD EPYC).", "The learned potential PET-OMat, screening and relaxations of candidate slabs (at most 96 atoms, 12 faces): 4.6 min on 16 vCPUs (AMD EPYC).", "r²SCAN relaxation in a fixed cell (12 atoms, 81 k-points, spin-polarised, cell with vacuum, 5 steps): 46 s on 16 vCPUs (Intel Xeon).", "r²SCAN single point, 2 runs (spin-polarised): 22 s (6 atoms, 1,764 k-points) and 23 s (12 atoms, 196 k-points, cell with vacuum) on 16 vCPUs (Intel Xeon).", "Together these used 99 vCPU-minutes."]}}